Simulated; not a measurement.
{"formula": "La3YIn2", "space_group": "Pmc2_1", "property": "electric field gradients and quadrupole couplings", "method": {"name": "r²SCAN", "program": "dft", "known_error": "In our tests on 74 crystals, 83 quadrupole couplings of various elements lay typically 10% from the measured ones, and within 25% four times in five, though small ones can be far off."}, "notes": ["The gradients are for atoms at rest. Vzz is the tensor's principal value of largest size. A coupling is the size of eQVzz/h, for the isotope's tabulated quadrupole moment Q (Stone, IAEA, INDC(NDS)-0833, 2021). A site's number counts its element's sites in the structure's order.", "Spin–orbit coupling is left out, which can move the gradients at and beside In. In our tests it moved some heavy elements' by next to nothing, and Bi's in Bi₂Se₃ by over half.", "At La1, La2, La3 and Y, a coarser mesh of k-points may change the gradient by up to a quarter, or by 0.04 × 10²¹ V/m² where it is small."], "caution": "Some of these results are doubtful; see the notes after them.", "structure": {"cell": {"a": 5.225, "b": 10.531, "c": 6.941}, "sites": [["La", "2a", 0, 0.0542, 0], ["La", "2a", 0, 0.3161, 0.4077], ["La", "2b", 0.5, 0.181, 0.7864], ["Y", "2b", 0.5, 0.4571, 0.1369], ["In", "2a", 0, 0.3766, 0.8844], ["In", "2b", 0.5, 0.1407, 0.2892]], "relaxed_in": "r²SCAN", "starting_structure": "a calculated one from the Alexandria database"}, "values": {"sites": {"La1": {"Vzz_1e21_V_per_m2": -15.7, "asymmetry": 0.26, "isotope": "139La", "quadrupole_coupling_size_MHz": 78.1, "highest_NQR_line_MHz": 16.6}, "La2": {"Vzz_1e21_V_per_m2": -6.98, "asymmetry": 0.14, "isotope": "139La", "quadrupole_coupling_size_MHz": 34.8, "highest_NQR_line_MHz": 7.44}, "La3": {"Vzz_1e21_V_per_m2": -14.3, "asymmetry": 0.7, "isotope": "139La", "quadrupole_coupling_size_MHz": 71.1, "highest_NQR_line_MHz": 14.4}, "Y": {"Vzz_1e21_V_per_m2": -3.51, "asymmetry": 0.8}, "In1": {"Vzz_1e21_V_per_m2": 3.87, "asymmetry": 0.58, "Vzz_axis": "at 73° to its shortest bond (to La)", "isotope": "115In", "quadrupole_coupling_size_MHz": 72.2, "highest_NQR_line_MHz": 11.7}, "In2": {"Vzz_1e21_V_per_m2": 5.68, "asymmetry": 0.87, "Vzz_axis": "at 58° to its shortest bond (to La)", "isotope": "115In", "quadrupole_coupling_size_MHz": 106, "highest_NQR_line_MHz": 16.5}}}, "ground_state": {"method": "r²SCAN", "program": "dft", "energy_above_hull_meV_per_atom": 22, "magnetic_order": "none"}, "notes_on_the_results": {"notes": ["By Löwdin's projections, In1's p orbital along the axis of Vzz holds 0.81 electrons, and the two across it 0.85 each on average; In2's p orbital along the axis of Vzz holds 0.75 electrons, and the two across it 0.82 each on average. These counts move charge from anions to cations, so they compare only between sites with like neighbours, and to about 0.03 electron. In our tests an imbalance of under 0.2 electron followed the gradient poorly.", "Where the asymmetry is near 1, Vzz's sign and axis say little."]}, "run_times": {"this_property": ["r²SCAN single point with electric field gradients, 2 runs (12 atoms): 20 s (240 k-points) and 30 s (500 k-points) on 16 vCPUs (AMD EPYC).", "r²SCAN single point (12 atoms, 240 k-points, spin-polarised): 1.8 min on 16 vCPUs (AMD EPYC).", "Together these used 42 vCPU-minutes."]}}